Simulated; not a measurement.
{"formula": "MgTi2O4", "space_group": "I4_1/a", "property": "a calculation that gave no result", "of": {"calculation": "a core-hole calculation", "settings": {"element": "Ti", "functional": "hse06"}}, "method": {"name": "a core-hole calculation in HSE06, for the crystal as relaxed in r²SCAN+U (U = 1.4 eV on Ti)", "program": "dft"}, "notes": ["The remaining notes are on the crystal's structure and ground state.", "r²SCAN+U can choose the wrong magnetic order, or give one to a crystal that really has none.", "A U can give moments to a compound with one d electron that really has none, as it does the metal SrVO₃, and VO₂, whose ions really pair.", "With a U, an order of the d orbitals can distort a crystal far more than it really does."], "structure": {"origin_choice": 2, "cell": {"a": 6.038, "c": 8.625}, "sites": [["Mg", "4a", 0, 0.25, 0.125], ["Ti", "8d", 0, 0, 0.5], ["O", "16f", 0.0116, 0.0211, 0.7442]], "relaxed_in": "r²SCAN+U (U = 1.4 eV on Ti)", "starting_structure": "a calculated one from the Materials Project"}, "ground_state": {"method": "r²SCAN+U", "program": "dft", "energy_above_hull_meV_per_atom": 0, "magnetic_order": "antiferromagnetic"}, "notes_on_the_results": {"notes": ["The electrons did not reach self-consistency.", "The remaining notes are on the crystal's structure and ground state.", "The crystal's relaxation began in space group Fd-3m with 14 atoms in the primitive cell, and didn't keep that symmetry."]}, "run_times": {"this_calculation": ["HSE06 single point (28 atoms, 54 k-points, spin-polarised): 9.4 min on 16 vCPUs (AMD EPYC).", "PBEsol+U DFPT permittivity and Born charges with their ground state (28 atoms, 96 k-points, 384-point k-mesh for the field's response in a reduced basis, spin-polarised): 5.4 min on 16 vCPUs (AMD EPYC).", "pydefect, image-charge correction: 2 s on 4 vCPUs (Intel Xeon).", "HSE06 ΔSCF core-level binding energy from a ground state and a core-hole run, with its SCF unconverged (56 atoms, 3×3×3 k-mesh, spin-polarised): 39 min on 32 vCPUs (AMD EPYC).", "Together these used 25 vCPU-hours."]}}